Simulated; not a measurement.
{"formula": "V2WOs", "space_group": "Fm-3m", "property": "orbital make-up of the electronic states", "method": {"name": "r²SCAN, with Löwdin's projections of the states", "program": "our DFT code", "known_error": "In our tests on 61 crystals, our DFT code and VASP agreed within 0.05 eV on a centre and 1 point on a share nine times in ten, but another choice of orbitals often changes a share by 10 to 60% of itself, and typically moves a centre by 0.1 eV, or by 0.3 for an early metal's d and 0.7 for a metal's p."}, "notes": ["Our DFT code projects the states on free atoms' orbitals, made orthogonal by Löwdin's method, and our own script averages over energy, so counts and shares are approximate.", "A shell's centre is the mean energy of the middle 80% of its filled states, over all its element's atoms, and its marks are the means around their 10% and 90% points. Its count includes its share of the bonds, so a formally empty shell has one too.", "Energies are from the Fermi level, and states are counted down to −12 eV, or −17 for V 3d and W 5d. A shell may have gaps between its marks, so its centre is a mean and needn't be a level. Weight in a distant band can pull a mark far out, and the centre too.", "Densities of states are of both spins, and are converged to about 5%, except beside narrow peaks and in dips. Those at the Fermi level are averaged over about 0.1 eV, so beside a steep edge they take in its tail.", "The rest of the states lies in shells that aren't named, such as most elements' outer s, or in no orbital, as between the atoms. Most metals' empty p shells aren't projected on, so their neighbours' counts and shares take in part of that weight.", "These states are calculated without spin–orbit coupling, which would split Os 5d and W 5d."], "values": {"filled_shells": {"V 3d": {"electrons_per_atom": 3.9, "centre_eV": -2.53, "lower_mark_eV": -4.9, "upper_mark_eV": -1.0}, "W 5d": {"electrons_per_atom": 5.1, "centre_eV": -2.71, "lower_mark_eV": -5.1, "upper_mark_eV": -0.9}, "Os 5d": {"electrons_per_atom": 6.9, "centre_eV": -3.62, "lower_mark_eV": -5.1, "upper_mark_eV": -1.5}}, "states_at_the_fermi_level_per_eV_per_atom": 0.46, "mean_states_per_eV_per_atom_in_ranges_from_the_fermi_level": {"−1.5 to 0 eV": 0.72, "−0.3 to 0 eV": 0.45, "0 to 0.3 eV": 0.4, "0 to 1.5 eV": 1.21}, "shares_at_the_fermi_level_percent": {"V 3d": 37, "W 5d": 28, "Os 5d": 18, "the rest": 17}, "states_at_the_fermi_level_per_eV_per_atom_of_its_element": {"V 3d": 0.34, "W 5d": 0.51, "Os 5d": 0.34}}, "structure": {"cell": {"a": 6.062}, "sites": [["V", "8c", 0.25, 0.25, 0.25], ["W", "4a", 0, 0, 0], ["Os", "4b", 0.5, 0.5, 0.5]], "relaxed_in": "r²SCAN", "starting_structure": "a calculated one from the Materials Project"}, "ground_state": {"method": "r²SCAN", "program": "our DFT code", "energy_above_hull_meV_per_atom": 20, "magnetic_order": "none"}, "notes_on_the_results": {"notes": ["Within 1.5 eV of the Fermi level the density of states, per eV and atom and averaged over about 0.1 eV, is highest (2.08) at +1.35 eV. Within 1.5 eV of the Fermi level it is lowest (0.33) at +0.10 eV.", "The remaining notes are on the crystal's structure and ground state.", "Spin–orbit coupling takes the ground state's density of states at the Fermi level from 0.46 to 0.36 per eV per atom."]}, "run_times": {"this_property": ["Our DFT code, r²SCAN single point with density of states (4 atoms, 10×10×10 k-mesh, 19×19×19 k-mesh for the density of states): 6 s on 4 vCPUs (AMD EPYC)."]}}